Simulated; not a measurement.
{"formula": "BaGd2Mn2O7", "space_group": "P4_2/mnm", "property": "orbital make-up of the electronic states", "method": {"name": "r²SCAN+U (U = 1.7 eV on Mn), with Löwdin's projections of the states", "program": "our DFT code", "known_error": "In our tests on eleven compounds of Cr to Ni, VASP's U, which acts on other orbitals than our DFT code's, gave the d states 1 to 9 points more of the valence edge, in one made the lowest empty state another band's, and moved the d states' centre up by up to 0.4 eV and the anion's p down by up to 0.6 in the five where those were compared, while another choice of orbitals often changes a share by 10 to 60% of itself."}, "notes": ["Our DFT code projects the states on free atoms' orbitals, made orthogonal by Löwdin's method, and our own script averages over energy, so counts and shares are approximate.", "A shell's centre is the mean energy of the middle 80% of its filled states, over all its element's atoms, and its marks are the means around their 10% and 90% points. Its count includes its share of the bonds, so a formally empty shell has one too.", "What a shell has below the lowest energy that is counted, as in the 2s bands of N, O and F, is left out, so its count can be short.", "r²SCAN puts Gd's filled 4f states about 3 eV too high, and its empty ones too low.", "Energies are from the Fermi level, and states are counted down to −12 eV, or −17 for Ba 5p. A shell may have gaps between its marks, so its centre is a mean and needn't be a level. Weight in a distant band can pull a mark far out, and the centre too.", "The U lowers the filled states of the shell that it acts on and raises the empty ones, so these figures depend on its size.", "Densities of states are of both spins, and are converged to about 5%, except beside narrow peaks and in dips. Those at the Fermi level are averaged over about 0.1 eV, so beside a steep edge they take in its tail.", "The rest of the states lies in shells that aren't named, such as most elements' outer s, or in no orbital, as between the atoms. Most metals' empty p shells aren't projected on, so their neighbours' counts and shares take in part of that weight.", "The empty d shell of Ba is projected on for the shares, and not for the counts.", "The d shells of Ba and Gd are wide enough to take in part of the neighbours' states, so their weight in the filled states and at the Fermi level can be too high.", "These states are calculated without spin–orbit coupling, which would split Ba 5p and Gd 4f.", "The remaining notes are on the crystal's structure and ground state.", "r²SCAN+U can choose the wrong magnetic order, or give one to a crystal that really has none."], "caution": "The crystal's structure or ground state is in some doubt; see the notes after the results.", "structure": {"cell": {"a": 5.568, "c": 19.903}, "sites": [["Ba", "4f", 0.2446, 0.2446, 0], ["Gd", "8j", 0.2276, 0.2276, 0.1833], ["Mn", "8j", 0.246, 0.246, 0.3975], ["O", "4e", 0, 0, 0.0981], ["O", "4e", 0, 0, 0.3761], ["O", "4g", 0.2706, 0.7294, 0], ["O", "8h", 0, 0.5, 0.1118], ["O", "8j", 0.3053, 0.3053, 0.2903]], "relaxed_in": "r²SCAN+U (U = 1.7 eV on Mn)", "starting_structure": "a measured one from the Crystallography Open Database"}, "values": {"filled_shells": {"Ba 5p": {"electrons_per_atom": 5.9, "centre_eV": -12.11, "lower_mark_eV": -12.4, "upper_mark_eV": -10.5}, "Gd 5d": {"electrons_per_atom": 1.2, "centre_eV": -4.3, "lower_mark_eV": -6.0, "upper_mark_eV": -2.7}, "Gd 4f": {"electrons_per_atom": 7.1, "centre_eV": -4.32, "lower_mark_eV": -4.7, "upper_mark_eV": -3.7}, "Mn 3d": {"electrons_per_atom": 4.9, "centre_eV": -4.37, "lower_mark_eV": -6.3, "upper_mark_eV": -1.6}, "O 2p": {"electrons_per_atom": 5.0, "centre_eV": -3.87, "lower_mark_eV": -6.0, "upper_mark_eV": -2.2}}, "states_at_the_fermi_level_per_eV_per_atom": 0.089, "mean_states_per_eV_per_atom_in_ranges_from_the_fermi_level": {"−1.5 to 0 eV": 0.098, "−0.3 to 0 eV": 0.081, "0 to 0.3 eV": 0.1, "0 to 1.5 eV": 0.095}, "shares_at_the_fermi_level_percent": {"Mn 3d": 47, "O 2p": 44, "Gd 5d": 2, "Gd 4f": 1, "the rest": 6}, "states_at_the_fermi_level_per_eV_per_atom_of_its_element": {"Ba 5d": 0.003, "Gd 5d": 0.008, "Gd 4f": 0.003, "Mn 3d": 0.25, "O 2p": 0.068}}, "ground_state": {"method": "r²SCAN+U", "program": "our DFT code", "energy_above_hull_meV_per_atom": 3, "magnetic_order": "antiferromagnetic", "kind_of_order_is_decided_in_this_method": false}, "notes_on_the_results": {"notes": ["Within 1.5 eV of the Fermi level the density of states, per eV and atom and averaged over about 0.1 eV, is highest (0.16) at +0.65 eV. It stays above half of that from −0.23 to +1.23 eV. Within 1.5 eV of the Fermi level it is lowest (0.042) at the upper end of that range.", "The remaining notes are on the crystal's structure and ground state.", "The magnetic order is undecided, since the lowest states are too close to rank with confidence.", "The electrons with a U may settle in several states, and this is the lowest that a search found in this cell.", "The crystal comes out as a metal with its U, which suits insulators: a U favours moments, and an order of charges or orbitals that would open a gap can be missed."]}, "run_times": {"this_property": ["Our DFT code, r²SCAN+U single point with density of states, 2 runs (48 atoms, 147 k-points, 576-point k-mesh for the density of states, spin-polarised): 8.7 to 17 min each on 16 vCPUs.", "Of these, the runs added for the analysis of the shells (methods run: r²SCAN+U) used 4.5 vCPU-hours.", "Of these, the runs added for the analysis of the Fermi level (methods run: r²SCAN+U) used 2.3 vCPU-hours.", "A calculation may also rest on runs that weren't added for it."]}}